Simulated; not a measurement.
{"formula": "Sr2UN3", "space_group": "Fddd", "property": "effective masses", "method": {"name": "r²SCAN without spin–orbit coupling or phonons, as the bare bands' conductivity masses, averaged over each edge's carriers at 300 K", "program": "The DFT code and BoltzTraP2 26.3.1", "known_error": "We have no test on magnets or on bands as narrow as its holes', whose masses depend strongly on the functional, and whose real carriers often hop as small polarons."}, "notes": ["A carrier's mass is the harmonic mean over directions.", "The distance to the next band is the least at one k-point, among the states within 0.1 eV of the edge.", "The moments are held in their order, which a real crystal may have lost at 300 K. Another order, even of nearly the same energy, can halve or double a heavy mass.", "Values are capped at 50 mₑ. A heavier mass is only rough, and the interpolation's noise can make it far too light.", "In reality an actinide's 5f bands are much changed by spin–orbit coupling and by correlation, which are left out, so the figures for any edge that is made of them are only a rough guide.", "The remaining notes are on the crystal's structure and ground state.", "A partly filled 5f shell has several states in r²SCAN, and a calculation can end in one that is up to 0.1 eV per atom above the lowest, with another gap and another ranking of the magnetic orders. In our tests against measurement, r²SCAN bound U₂N₃ too strongly, by 0.12 to 0.15 eV per atom, though it had UN's formation energy right.", "The ground state's moments on uranium are the spins alone, without the orbital moments that spin–orbit coupling brings. The real moments on uranium, and their order, may be quite different, or they may vanish.", "r²SCAN puts the filled 5f levels of uranium too high and the empty ones too low, so the real gap may be much wider than r²SCAN's.", "With spin–orbit coupling a gap in r²SCAN is usually too narrow, so it needn't be nearer the real one than the gap without.", "r²SCAN can choose the wrong magnetic order, or give one to a crystal that really has none."], "caution": "Some of these results are doubtful; see the notes after them.", "values": {"electron_mass_mₑ": 0.88, "electron_masses_by_direction_mₑ": {"along a": 0.7, "along c": 0.91, "along b": 1.1}, "electron_density_of_states_mass_mₑ": 1.2, "effective_density_of_conduction_states_at_300_K_per_cm3": 3.3e+19, "conduction_bottom_at": "Γ", "distance_to_the_next_conduction_band_of_its_spin_eV": 0.0, "hole_mass_mₑ": "over 50", "hole_masses_by_direction_mₑ": {"along a": 26, "along b": "over 50", "along c": "over 50"}, "hole_density_of_states_mass_mₑ": 31, "effective_density_of_valence_states_at_300_K_per_cm3": 4.4e+21, "valence_top_at": "Γ", "distance_to_the_next_valence_band_of_its_spin_eV": 0.0}, "structure": {"origin_choice": 2, "cell": {"a": 7.291, "b": 10.301, "c": 21.591}, "sites": [["Sr", "16g", 0.125, 0.125, 0.0428], ["Sr", "16g", 0.125, 0.125, 0.374], ["U", "16g", 0.125, 0.125, 0.5413], ["N", "16e", 0.4246, 0.125, 0.125], ["N", "32h", 0.1014, 0.3521, 0.7184]], "relaxed_in": "r²SCAN", "starting_structure": "a guess, made by putting other elements into another crystal's structure, and relaxing or resizing it with learned potentials"}, "ground_state": {"method": "r²SCAN", "program": "dft", "energy_above_hull_meV_per_atom": 0, "magnetic_order": "antiferromagnetic"}, "notes_on_the_results": {"notes": ["Holes, whose edge lies at Γ: 26.5 mₑ along a, 130 along b and 7300 along c, with a harmonic mean of 66. Their density-of-states mass, with all bands and valleys, is 31.1 mₑ. Two bands of one spin meet at the edge, to within 5 meV.", "The gap of these bands, 0.72 eV, is well under HSE06's, 2.19, so their edges may be other states than the real ones, or have other shapes."]}, "run_times": {"this_property": ["r²SCAN single point with band energies, 7 runs (24 atoms, 96 k-points, spin-polarised): from 32 s (bands at 4 k-points) to 4.7 min (bands at 320 k-points) on 16 vCPUs, summing to 14 min.", "BoltzTraP2, band interpolation and Boltzmann transport (24 atoms, 12 bands, 398 irreducible k-points): 11 s on 4 vCPUs (AMD EPYC).", "Together these used 3.6 vCPU-hours."]}}